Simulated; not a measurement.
{"formula": "CsCl", "space_group": "Pm-3m", "property": "sound speeds, the Debye temperature, and rough estimates of the thermal conductivity", "method": {"name": "Christoffel's equation for sound, starting from the crystal as relaxed in BLYP", "program": "dft", "run_in": "BLYP", "by_quantity": ["Debye temperature, longitudinal speed of sound, transverse speed of sound: BLYP, from the elastic constants"], "in_general": "The elastic constants, from strained cells in the ground state's own method, give the speeds and the Debye temperature. Cahill's model gives the conductivity of a glass, and Slack's formula a rough one for the crystal, with no scattering calculated and the anharmonicity guessed from Poisson's ratio. In our test on 51 measured crystals, with r²SCAN's elastic constants, Slack's was typically off by a factor of 2.6, either way. The ground state's own program gives the stresses. Our own scripts fit the elastic constants to them, and apply the published formulas."}, "structure": {"cell": {"a": 4.316}, "sites": [["Cs", "1a", 0, 0, 0], ["Cl", "1b", 0.5, 0.5, 0.5]], "relaxed_in": "BLYP", "starting_structure": "a measured one from the Crystallography Open Database"}, "values": {"longitudinal_sound_speed_of_a_polycrystal_in_km/s": 2.35, "shear_sound_speed_of_a_polycrystal_in_km/s": 1.23, "Debye_mean_of_the_sound_speeds_in_km/s": 1.29, "highest_sound_speed_in_any_direction_in_km/s": 2.89, "lowest_sound_speed_in_any_direction_in_km/s": 0.88, "acoustic_impedance_of_a_polycrystal_in_MRayl": 8.2, "Debye_temperature_from_the_elastic_constants_in_K": 112, "least_lattice_thermal_conductivity_at_300_K_by_Cahill's_model_in_W/(m_K)": 0.23, "lattice_thermal_conductivity_at_300_K_by_Slack's_formula_in_W/(m_K)": 0.8}, "notes_on_the_results": {"notes": ["Sound, from the elastic constants by the DFT code's BLYP: in a polycrystal 2.35 km/s lengthwise and 1.23 in shear, from a bulk modulus of 12.2 GPa, a shear modulus of 5.3 GPa and a density of 3.48 g/cm³. Its acoustic impedance is 8.2 MRayl.", "The three waves' speeds in km/s are 2.89, 0.88 and 0.88 along a. Over all directions they range from 0.88 to 2.89.", "Debye temperature: 112 K, from a mean speed of 1.29 km/s, which is over the single crystal's directions and weights the slowest waves most.", "Cahill's model gives 0.23 W/(m K) at 300 K for the conductivity that its lattice would have as a glass, which is roughly the least that it could have.", "Slack's formula gives 0.77 W/(m K) at 300 K, for 2 atoms in the primitive cell and a Grüneisen parameter of 1.85, which is only guessed from Poisson's ratio, 0.31. No scattering of phonons was calculated."]}, "run_times": {"this_calculation": ["BLYP relaxation in a fixed cell for the elastic constants, 2 runs (2 atoms, 256 k-points, 1 step): 1 to 3 s each on 4 vCPUs (Intel Xeon)."]}}